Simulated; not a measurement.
{"property": "formation energy and charge levels of a defect in a 2D semiconductor or insulator", "host": "monolayer MoTe₂ (2H)", "formula": "MoTe2", "defect": "Rh on a site of Mo", "symbol": "Rh_Mo", "series": ["Atoms on a site of Mo, in monolayer MoTe₂, with what is put in changing", "Monolayers with Rh on the site of a cation, with the host changing"], "method": "Plane-wave PAW DFT in our DFT code, on a free-standing monolayer that repeats only in its plane, with no symmetry and no vibrations. r²SCAN+rVV10 made 74 rough relaxations in a cell of 36 sites at one k-point, from different sites, remade bonds, random moves and net spins, and from the lowest neutral shapes among 120 relaxations in the learned potential PET-MAD and in another. r²SCAN+rVV10 relaxed the lowest few at each charge in the main cell of 108 sites at Γ, and HSE06, which has no dispersion here, relaxed the lowest few of those, and each charge's shape at the next. r²SCAN+rVV10 also tried HSE06's lowest. rev-vdW-DF2 relaxed only r²SCAN+rVV10's lowest, or failing that HSE06's. Each of these three functionals has its own lattice, which is held. Forces were brought under 0.025 eV/Å. The charges from −2 to +2 were tried. The screened hybrid is a single point on HSE06's structure. It is r²SCAN with a share of exact exchange that follows the sheet's calculated screening, from 5% at short range to 100% at long range. Spin–orbit coupling is only in the values that name it, which are single points with any moment along the normal. Each listed charge's lowest state in the main cell was tested by our DFT code's search for lower electronic states. A charged cell is corrected to a lone defect by our own form of the dielectric-slab correction (after Komsa and others, Phys. Rev. X 4, 031044), with r²SCAN+rVV10's static polarisabilities and the far atoms' potentials.", "lab_check_and_known_error": "This kind missed its lab check for levels, sites and ionisation energies, and passed it for the type of doping. The levels were measured by tunnelling in Mo and W dichalcogenides on substrates, while these sheets are free, and are themselves uncertain by 0.1 to 0.35 eV. With spin–orbit shifts added, HSE06's one-electron levels missed 21 measured depths by 0.30 eV on average (14% of the gap, against a mark of 10%), mostly by being shallower, and ordered 87% of clearly different pairs rightly. Its charge transition levels missed 12 by 0.29 eV (15%), the screened hybrid's by 0.27 (14%), and both ordered only 55% rightly. HSE06 had the measured type of doping in 24 of 26 cases, and the site, shape or spin in 10 of 14, some of them measured on thicker crystals, and two hosts' ionisation energies missed by 3% on average. Before doubtful measurements were set aside those were 25 of 29, 10 of 15 and, for three hosts, 6%. No formation energy was checked against a measurement. In r²SCAN+rVV10, and mostly in Mo and W dichalcogenides, a cell about twice as large moved formation energies and levels by 0.02 eV on average (under 1% of the mean energy or gap), though a shallow carrier's can move by 0.2. In that functional VASP repeated 49 formation energies to 0.02 eV on average (0.7% of their mean size), and 99 levels to under 0.01 eV (0.3% of the gap). In 59 cases from across this kind, a search with three times the starts found an HSE06 state that was over 0.1 eV lower (4% of a typical gap) at 10 of 195 charges, by up to 0.85 eV, though at none in a Mo or W dichalcogenide.", "definitions": "A defect counts as named while its guests stay near their sites and no other atom leaves its own by most of a bond. Other defects of the same atoms, such as swaps, weren't searched in full. Charge transition levels are thermodynamic, between the lowest shapes and spins found at each charge, and include the weakly screened energy of charging a sheet in vacuum. Of the band gaps, only the screened hybrid's and G₀W₀'s have that energy too, so a level just beyond another method's edge (a negative depth) can be inside a free sheet's gap. The screened hybrid's depths can be a few tenths of an eV too large, as its gap is mostly wider than G₀W₀'s and lacks spin–orbit coupling. A substrate or a dielectric would narrow the gap, and make donors and acceptors shallower. A carrier spreads over the cell if its mean weight on the outer half of the atoms is over 60% of that on all. A charge that is only such a carrier isn't counted, and a method that doesn't hold a charge has no value for its levels. A defect that is positive at mid-gap acts as a donor, and one that is negative as an acceptor, while a neutral one may still be a deep trap. There two charges are given where a level lies within 0.1 eV, and a neutral defect's spread carrier counts as given up. The screening length is 2π times the in-plane polarisability. One-electron levels are Kohn–Sham eigenvalues above that method's valence band, aligned by the far atoms with no charge correction. They're among the ten bands on either side of the last filled one, less those that spread over the cell. Without spin or spin–orbit coupling each holds two electrons. HSE06's solid reservoirs have r²SCAN+rVV10's cells, which are scaled to its own minimum unless they hold layers, chains or molecules. In a limit that is rich in one of the host's elements, the monolayer sets the other's, and no further compound is considered. A method in which the monolayer is unstable against its elements has no such limits. Heights count from the bent sheet, and nearest atoms are in Å from the defect's middle, with z along the normal. Moments are Hirshfeld's. A small v is a vacancy.", "notes": ["HSE06 suits metals poorly, so its formation energies that rest on metallic Rh are less sure, though the levels don't rest on that. In HSE06, r²SCAN+rVV10 and rev-vdW-DF2 that metal has a cohesion of about 4.4, 5.8 and 6.1 eV an atom.", "Rh_Mo(+1) has another spin within 0.05 eV in HSE06, so its spin is undecided.", "Rh_Mo(+1) has opposed moments in HSE06, which favours them, so it may be a broken-symmetry stand-in for the true spin state. Its largest moment is 0.7 μB there, and 0.6 in r²SCAN+rVV10.", "Rh_Mo(0) has another spin within 0.05 eV in HSE06, so its spin is undecided.", "Rh_Mo(0) has opposed moments in HSE06, which favours them, so it may be a broken-symmetry stand-in for the true spin state. Its largest moment is 0.8 μB there, and 0.6 in r²SCAN+rVV10.", "Rh_Mo(-1) has another spin within 0.05 eV in HSE06, so its spin is undecided.", "Rh_Mo(-1) has opposed moments in HSE06, which favours them, so it may be a broken-symmetry stand-in for the true spin state. Its largest moment is 0.8 μB there, and 0.7 in r²SCAN+rVV10.", "In HSE06 the level to the charge -2 lies well inside the conduction band, and isn't listed.", "In the screened hybrid the charge +2 is stable over less than 0.15 eV, which is within the method's error."], "host_values": {"lattice_constants_Å": {"HSE06": [3.512], "r²SCAN+rVV10": [3.54], "rev-vdW-DF2": [3.538]}, "bonds_in_HSE06_Å": {"Mo–Te": [2.7]}, "band_gap_eV": {"HSE06": 1.57, "screened hybrid": 1.9, "r²SCAN+rVV10": 1.17, "rev-vdW-DF2": 1.11, "r²SCAN+rVV10 with spin–orbit coupling": 1.04, "G₀W₀ from r²SCAN, on HSE06's structure": 1.67}, "valence_band_from_the_vacuum_eV": {"HSE06": -5.22, "screened hybrid": -5.4, "r²SCAN+rVV10": -5.08, "rev-vdW-DF2": -5.08, "r²SCAN+rVV10 with spin–orbit coupling": -4.95}, "static_screening_length_in_r²SCAN+rVV10_Å": 67.6, "carriers_trapped_by_the_perfect_sheet": {"about": "In the same cells and methods, the sheet with no defect was searched for a pair of holes or of electrons that traps itself, from joined atoms and broken bonds, and in HSE06 for a single carrier, from a few distortions. A positive depth means that they are lower trapped than in the band, and a negative one that the state is metastable. No barrier to trapping was calculated, and none of this was checked against a measurement.", "states": [{"carriers": "an electron", "structure_in_HSE06": "No bond is made or broken. The largest moment is 0.78 μB, on Mo.", "transition": "(0/-1)", "below_the_conduction_band_eV": {"HSE06": -0.06, "screened hybrid": 0.02}}, {"carriers": "two electrons", "structure_in_HSE06": "No bond is made or broken. The largest moment is 0.80 μB, on Mo.", "transition": "(0/-2)", "below_the_conduction_band_eV": {"HSE06": -0.33, "screened hybrid": -0.24}}]}, "formation_energy_eV_per_formula_unit": {"HSE06": -1.0, "r²SCAN+rVV10": -0.66, "rev-vdW-DF2": -0.53}}, "formation_energy_when_neutral_eV": {"from fcc Rh and bcc Mo": {"HSE06": 0.86, "r²SCAN+rVV10": 1.23, "rev-vdW-DF2": 1.25}, "on the two limits": "They are lower bounds, since a guest's own compounds with the host's elements may form first, which can raise them by several eV.", "Mo-rich, with Rh from fcc Rh": {"HSE06": 0.86, "r²SCAN+rVV10": 1.23, "rev-vdW-DF2": 1.25}, "Te-rich, with Rh from fcc Rh": {"HSE06": -0.14, "r²SCAN+rVV10": 0.57, "rev-vdW-DF2": 0.72}}, "charge_with_the_Fermi_level_at_mid_gap": {"HSE06": "0", "screened hybrid": "0", "r²SCAN+rVV10": "0", "rev-vdW-DF2": "0"}, "charges_stable_within_the_gap": {"HSE06": [1, 0, -1], "screened hybrid": [2, 1, 0, -1]}, "charge_transition_levels": [{"transition": "(+2/+1)", "from_the_vacuum_eV": {"HSE06": -5.45, "screened hybrid": -5.39, "r²SCAN+rVV10": -5.44, "rev-vdW-DF2": -5.41, "r²SCAN+rVV10 with spin–orbit coupling": -5.41}, "above_the_valence_band_eV": {"HSE06": -0.23, "screened hybrid": 0.0, "r²SCAN+rVV10": -0.37, "rev-vdW-DF2": -0.33, "r²SCAN+rVV10 with spin–orbit coupling": -0.47}, "below_the_conduction_band_eV": {"HSE06": 1.8, "screened hybrid": 1.9, "r²SCAN+rVV10": 1.54, "rev-vdW-DF2": 1.44, "r²SCAN+rVV10 with spin–orbit coupling": 1.51}}, {"transition": "(+1/0)", "from_the_vacuum_eV": {"HSE06": -4.85, "screened hybrid": -4.77, "r²SCAN+rVV10": -4.81, "rev-vdW-DF2": -4.9, "r²SCAN+rVV10 with spin–orbit coupling": -4.79}, "above_the_valence_band_eV": {"HSE06": 0.37, "screened hybrid": 0.63, "r²SCAN+rVV10": 0.26, "rev-vdW-DF2": 0.18, "r²SCAN+rVV10 with spin–orbit coupling": 0.16}, "below_the_conduction_band_eV": {"HSE06": 1.2, "screened hybrid": 1.27, "r²SCAN+rVV10": 0.91, "rev-vdW-DF2": 0.93, "r²SCAN+rVV10 with spin–orbit coupling": 0.88}}, {"transition": "(0/-1)", "from_the_vacuum_eV": {"HSE06": -4.19, "screened hybrid": -4.1, "r²SCAN+rVV10": -4.13, "rev-vdW-DF2": -4.13, "r²SCAN+rVV10 with spin–orbit coupling": -4.11}, "above_the_valence_band_eV": {"HSE06": 1.03, "screened hybrid": 1.3, "r²SCAN+rVV10": 0.94, "rev-vdW-DF2": 0.95, "r²SCAN+rVV10 with spin–orbit coupling": 0.83}, "below_the_conduction_band_eV": {"HSE06": 0.54, "screened hybrid": 0.6, "r²SCAN+rVV10": 0.23, "rev-vdW-DF2": 0.16, "r²SCAN+rVV10 with spin–orbit coupling": 0.2}}], "agreement_of_the_methods": "HSE06, r²SCAN+rVV10 and rev-vdW-DF2 agree on the sign of the formation energy from the elements, and span 0.39 eV, or 31% of the largest. HSE06, screened hybrid, r²SCAN+rVV10 and rev-vdW-DF2 agree on its charge at mid-gap. From the vacuum, the 4 functionals' (+2/+1) levels span 0.06 eV, or 4% of HSE06's gap. From the vacuum, the 4 functionals' (+1/0) levels span 0.13 eV, or 8% of HSE06's gap. From the vacuum, the 4 functionals' (0/-1) levels span 0.09 eV, or 6% of HSE06's gap.", "states": [{"charge": 2, "method": "HSE06", "net_spin_μB": 1, "structure": "One Rh lies 0.26 Å sideways from a site of Mo, with 6 Te at 2.59 (×2) and 2.69 (×4) Å and 4 Mo at 3.31 (×2) and 3.53 (×2) Å.", "largest_moments_μB": ["Mo 0.52", "Mo 0.52", "Mo 0.16", "Mo -0.11", "Mo -0.11"], "Bader_charges_e": ["Rh -0.37"], "one_electron_levels_in_the_gap_eV": {"HSE06": ["0.88: up, empty, 57% on Mo, 32% on Te, 12% on Rh", "1.07: up, empty, 53% on Mo, 36% on Te, 11% on Rh", "0.88: down, empty, 59% on Mo, 30% on Te, 12% on Rh", "0.93: down, empty, 66% on Mo, 29% on Te, 5% on Rh", "1.20: down, empty, 48% on Mo, 38% on Te, 14% on Rh"], "r²SCAN+rVV10 with spin–orbit coupling": ["0.41 (×2): empty", "0.46: empty", "0.59: empty", "0.68: empty", "0.94: empty"]}, "charge_correction_eV": 2.57, "nearest_atoms": ["Rh 0.00 0.00 0.00", "Te 0.28 2.09 1.67", "Te 1.95 -0.80 1.67", "Te 0.28 2.09 -1.67", "Te 1.95 -0.80 -1.67", "Te -1.61 -0.93 -1.81", "Te -1.61 -0.93 1.81", "Mo -1.56 -2.91 0.00", "Mo -3.31 0.10 0.00", "Mo -1.56 3.17 0.00", "Mo 1.96 -2.94 0.00", "Mo 3.87 0.20 0.00", "Mo 2.11 3.25 0.00"]}, {"charge": 1, "method": "HSE06", "net_spin_μB": 0, "structure": "One Rh lies 0.25 Å sideways from a site of Mo, with 6 Te at 2.63 (×4) and 2.69 (×2) Å and 2 Mo at 3.33 Å.", "largest_moments_μB": ["Mo 0.68", "Mo -0.68", "Mo -0.36", "Mo 0.35", "Mo -0.13", "Mo 0.12", "Mo 0.12"], "Bader_charges_e": ["Rh -0.34"], "one_electron_levels_in_the_gap_eV": {"HSE06": ["0.06: up, filled, 61% on Mo, 32% on Te, 7% on Rh", "1.11: up, empty, 63% on Mo, 30% on Te, 7% on Rh", "1.22: up, empty, 54% on Mo, 35% on Te, 11% on Rh", "0.06: down, filled, 61% on Mo, 31% on Te, 7% on Rh", "1.12: down, empty, 63% on Mo, 30% on Te, 8% on Rh", "1.22: down, empty, 54% on Mo, 34% on Te, 11% on Rh"], "r²SCAN+rVV10 with spin–orbit coupling": ["0.06 (×2): filled", "0.62 (×2): empty", "0.73 (×2): empty"]}, "charge_correction_eV": 0.65, "nearest_atoms": ["Rh 0.00 0.00 0.01", "Te 0.00 2.14 -1.62", "Te 0.00 2.15 1.63", "Te 1.82 -0.75 1.74", "Te 1.82 -0.75 -1.73", "Te -1.82 -0.75 1.74", "Te -1.82 -0.75 -1.73", "Mo 1.78 -2.81 0.00", "Mo -1.79 -2.81 0.00", "Mo -1.85 3.35 0.00", "Mo 1.85 3.35 0.00", "Mo 3.65 0.27 0.00", "Mo -3.65 0.27 0.00"], "next_states_found": [{"higher_by_eV": {"HSE06": 0.01}, "net_spin_μB": 2, "structure": "One Rh lies 0.25 Å sideways from a site of Mo, with 6 Te at 2.63 (×4) and 2.69 (×2) Å and 2 Mo at 3.33 Å."}, {"higher_by_eV": {"HSE06": 0.05}, "net_spin_μB": 0, "structure": "One Rh lies 0.35 Å sideways from a site of Mo, with 6 Te at 2.57 (×2) and 2.69 (×4) Å and 4 Mo at 3.24 (×2) and 3.52 (×2) Å."}]}, {"charge": 0, "method": "HSE06", "net_spin_μB": 1, "structure": "One Rh lies 0.32 Å sideways from a site of Mo, with 6 Te at 2.59 (×2), 2.66 (×2) and 2.70 (×2) Å and 3 Mo at 3.22, 3.36 and 3.49 Å.", "largest_moments_μB": ["Mo 0.83", "Mo -0.80", "Mo 0.71", "Mo 0.23", "Rh 0.11", "Mo -0.09", "Mo 0.09"], "Bader_charges_e": ["Rh -0.34"], "one_electron_levels_in_the_gap_eV": {"HSE06": ["0.16: up, filled, 64% on Mo, 30% on Te, 6% on Rh", "0.26: up, filled, 58% on Mo, 34% on Te, 7% on Rh", "1.35: up, empty, 51% on Mo, 37% on Te, 13% on Rh", "1.51: up, empty, 76% on Mo, 21% on Te", "0.19: down, filled, 66% on Mo, 31% on Te", "1.27: down, empty, 60% on Mo, 31% on Te, 10% on Rh", "1.38: down, empty, 50% on Mo, 37% on Te, 14% on Rh"], "r²SCAN+rVV10 with spin–orbit coupling": ["0.21 (×2): filled", "0.27: filled", "0.79: empty", "0.86: empty", "0.93: empty"]}, "nearest_atoms": ["Rh 0.00 0.00 0.00", "Te -0.24 2.15 -1.61", "Te -0.24 2.15 1.61", "Te -1.96 -0.71 1.65", "Te -1.96 -0.71 -1.65", "Te 1.64 -0.84 1.82", "Te 1.64 -0.84 -1.82", "Mo 1.56 -2.82 0.00", "Mo 3.36 0.16 0.00", "Mo -2.01 -2.86 0.00", "Mo 1.57 3.41 0.00", "Mo -2.07 3.41 0.00", "Mo -3.92 0.24 0.00"], "next_states_found": [{"higher_by_eV": {"HSE06": 0.03}, "net_spin_μB": 3, "structure": "One Rh lies 0.27 Å sideways from a site of Mo, with 6 Te at 2.60 (×2) and 2.68 (×4) Å and 2 Mo at 3.32 Å."}, {"higher_by_eV": {"HSE06": 0.07}, "net_spin_μB": 1, "structure": "One Rh lies 0.27 Å sideways from a site of Mo, with 6 Te at 2.60 (×2), 2.64 (×2) and 2.70 (×2) Å and 3 Mo at 3.26, 3.41 and 3.51 Å. Its moments are opposed (a broken-symmetry state), so this isn't a true gap between multiplets."}]}, {"charge": -1, "method": "HSE06", "net_spin_μB": 0, "structure": "One Rh lies 0.33 Å sideways from a site of Mo, with 6 Te at 2.61 (×4) and 2.71 (×2) Å and 2 Mo at 3.28 Å. Of the host's atoms, these have drawn together: Te–Te from 3.57 to 3.15 Å.", "largest_moments_μB": ["Mo 0.85", "Mo -0.85", "Mo -0.77", "Mo 0.77", "Mo 0.10", "Mo -0.10", "Mo -0.09"], "Bader_charges_e": ["Rh -0.32"], "one_electron_levels_in_the_gap_eV": {"HSE06": ["0.21: up, filled, 65% on Mo, 30% on Te, 5% on Rh", "0.34: up, filled, 57% on Mo, 36% on Te, 7% on Rh", "1.46: up, empty, 55% on Mo, 35% on Te, 11% on Rh", "0.21: down, filled, 65% on Mo, 30% on Te, 5% on Rh", "0.34: down, filled, 57% on Mo, 36% on Te, 7% on Rh", "1.46: down, empty, 55% on Mo, 35% on Te, 11% on Rh"], "r²SCAN+rVV10 with spin–orbit coupling": ["0.25 (×2): filled", "0.36 (×2): filled", "0.97 (×2): empty"]}, "charge_correction_eV": 0.63, "nearest_atoms": ["Rh 0.00 0.00 0.00", "Te 0.00 2.20 1.58", "Te 0.00 2.20 -1.58", "Te 1.85 -0.66 1.72", "Te 1.85 -0.66 -1.72", "Te -1.85 -0.66 1.72", "Te -1.85 -0.66 -1.72", "Mo -1.80 -2.74 0.00", "Mo 1.80 -2.74 0.00", "Mo -1.82 3.53 0.00", "Mo 1.82 3.53 0.00", "Mo 3.75 0.28 0.00", "Mo -3.75 0.28 0.00", "Te 0.00 -3.69 1.78", "Te 0.00 -3.69 -1.78"], "next_states_found": [{"higher_by_eV": {"HSE06": 0.03}, "net_spin_μB": 2, "structure": "One Rh lies 0.31 Å sideways from a site of Mo, with 6 Te at 2.62 (×4) and 2.71 (×2) Å and 2 Mo at 3.30 Å. Of the host's atoms, these have drawn together: Te–Te from 3.57 to 3.16 Å. Its moments are opposed (a broken-symmetry state), so this isn't a true gap between multiplets."}, {"higher_by_eV": {"HSE06": 0.1}, "net_spin_μB": 4, "structure": "One Rh lies 0.28 Å sideways from a site of Mo, with 6 Te at 2.62 (×4) and 2.71 (×2) Å and 2 Mo at 3.31 Å. Of the host's atoms, these have drawn together: Te–Te from 3.57 to 3.16 Å."}]}], "run_times": ["r²SCAN+rVV10 single point in our DFT code (36 atoms): 14 s on 4 vCPUs (AMD EPYC).", "r²SCAN+rVV10 rough relaxations of the search, up to eight in turn, in our DFT code, 18 runs (36 atoms): 71 to 4,259 s each on 4 vCPUs (AMD EPYC, Intel Xeon).", "relaxations with a learned potential, and not DFT (36 atoms): 6 s on one shared H100.", "relaxations with the learned potential PET-MAD, and not DFT (36 atoms): 57 s on 16 vCPUs (Intel Xeon).", "r²SCAN+rVV10 single point in our DFT code, 7 runs (108 atoms): 43 to 365 s each on 16 vCPUs (AMD EPYC, Intel Xeon).", "r²SCAN+rVV10 relaxation in our DFT code, 18 runs (108 atoms): 133 to 896 s each on 16 vCPUs (AMD EPYC, Intel Xeon).", "HSE06 single point in our DFT code (108 atoms): 14 s on one H100.", "HSE06 relaxation in our DFT code, 23 runs (108 atoms): 16 to 64 s each on one H100.", "HSE06 search for a lower electronic state in our DFT code, 6 runs (108 atoms): 52 to 196 s each on one H100.", "r²SCAN+rVV10 search for a lower electronic state in our DFT code, 6 runs (108 atoms): 299 to 1,050 s each on 16 vCPUs (AMD EPYC, Intel Xeon).", "screened hybrid single point in our DFT code (108 atoms): 31 s on one H200.", "screened hybrid single point with a search for a lower electronic state in our DFT code, 5 runs (108 atoms): 133 to 167 s each on one H100.", "rev-vdW-DF2 single point in our DFT code (108 atoms): 26 s on 16 vCPUs (AMD EPYC).", "rev-vdW-DF2 relaxation with a search for a lower electronic state in our DFT code, 5 runs (108 atoms): 381 to 689 s each on 16 vCPUs (AMD EPYC 9755, Intel Xeon).", "r²SCAN+rVV10 spin–orbit single point in our DFT code (108 atoms): 15 s on one H200.", "r²SCAN+rVV10 spin–orbit single point with a search for a lower electronic state in our DFT code, 5 runs (108 atoms): 56 to 75 s each on one H100."]}